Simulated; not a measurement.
{"material": "amorphous Ge₈S₆₅Te₂₇", "nominal_atomic_percent": {"Ge": 8.0, "S": 65.0, "Te": 27.0}, "how_its_cells_were_made": "A learned potential (a NEP) cooled 6 melts of about 100 atoms (starting temperature 1200 K) at 0.7 K/ps, under 0.3 GPa, and another, PET-MAD, annealed them. VASP, in r²SCAN+rVV10 without spin, then relaxed each glass's atoms and volume at 0 K. The melts were cooled under a load, which was chosen to bring six trial glasses near their measured densities. So fast a quench leaves more disorder than a real glass has, and the composition may really crystallise or unmix.", "cell": "Number 5 of 6. One cell's values scatter about the glass's.", "atoms_in_the_cell": {"Ge": 8, "S": 65, "Te": 27}, "structure": {"method": "A learned potential's quench, last relaxed in r²SCAN+rVV10 by our DFT code.", "cubic_cell_side_angstrom": 14.343, "positions_angstrom": {"Ge": [[9.59, 0.54, 13.45], [2.29, 9.19, 9.25], [5.22, 7.97, 10.38], [5.43, 12.0, 6.81], [6.51, 0.63, 8.09], [8.69, 2.32, 1.39], [13.76, 8.6, 9.53], [1.34, 12.08, 14.22]], "S": [[1.49, 14.3, 9.31], [11.67, 0.71, 12.59], [6.42, 10.16, 6.09], [9.72, 4.08, 2.12], [4.43, 1.23, 7.55], [6.84, 1.9, 2.49], [4.45, 12.42, 12.71], [0.61, 9.4, 7.8], [2.48, 12.06, 12.28], [13.08, 12.15, 6.47], [8.51, 13.49, 12.1], [12.16, 9.92, 10.41], [1.87, 10.47, 1.33], [13.57, 11.83, 13.55], [2.3, 3.51, 8.95], [6.8, 9.35, 9.59], [12.35, 6.71, 0.22], [7.09, 1.67, 9.98], [5.29, 11.35, 1.97], [8.13, 6.52, 9.85], [2.0, 4.76, 5.44], [14.19, 2.42, 10.8], [1.16, 0.91, 11.13], [12.78, 5.59, 4.52], [6.25, 5.94, 10.56], [12.92, 13.06, 8.28], [3.52, 4.02, 14.12], [7.03, 7.43, 4.86], [3.03, 7.77, 5.68], [4.43, 8.81, 12.29], [13.12, 6.53, 9.13], [0.29, 12.64, 9.37], [3.66, 7.47, 8.87], [2.91, 8.39, 3.71], [7.29, 4.46, 7.21], [3.27, 11.63, 7.34], [9.3, 6.18, 13.36], [8.79, 7.14, 0.71], [11.6, 9.04, 6.81], [8.57, 10.34, 1.86], [11.31, 2.11, 7.68], [12.8, 7.39, 12.76], [11.68, 4.57, 11.63], [13.31, 10.1, 3.72], [11.73, 11.06, 2.85], [2.01, 0.8, 4.15], [7.98, 0.96, 6.4], [7.59, 7.85, 8.4], [6.5, 12.8, 8.6], [12.47, 0.47, 3.71], [1.03, 4.12, 10.39], [1.74, 3.18, 13.58], [3.4, 11.15, 9.35], [5.35, 4.67, 6.56], [13.87, 5.72, 2.83], [10.17, 3.66, 8.42], [5.17, 13.42, 5.06], [8.42, 2.47, 13.48], [0.32, 4.54, 14.11], [6.44, 8.15, 3.03], [9.62, 0.25, 1.32], [1.36, 6.69, 6.06], [1.07, 8.69, 11.05], [1.7, 14.14, 0.7], [12.9, 0.98, 14.19]], "Te": [[9.72, 3.36, 10.75], [4.91, 0.41, 13.26], [3.07, 13.68, 2.64], [10.56, 9.07, 1.42], [14.08, 3.4, 2.09], [5.95, 4.18, 2.83], [11.07, 4.47, 14.0], [1.03, 11.41, 3.42], [14.16, 14.13, 5.23], [8.58, 11.1, 5.55], [12.52, 3.01, 4.46], [10.02, 10.59, 7.85], [7.4, 10.88, 14.07], [11.18, 6.8, 7.55], [4.4, 7.01, 2.42], [9.32, 6.66, 4.74], [4.85, 1.77, 10.95], [4.89, 2.53, 5.54], [9.63, 11.3, 12.39], [6.66, 12.73, 3.28], [10.78, 8.24, 11.53], [9.93, 0.11, 7.55], [12.57, 13.08, 1.01], [0.9, 3.27, 6.92], [8.68, 4.03, 5.23], [3.47, 3.26, 2.11], [6.46, 8.25, 13.56]]}}, "density": {"method": "The volume that VASP's r²SCAN+rVV10 gave after the learned potential's quench.", "known_error": "It was about 4% under the measured density in 32 chalcogenide glasses and films.", "g_per_cm3": 3.44}, "thermal_conductivity": {"method": "Calculated by the harmonic theory of Allen and Feldman, in r²SCAN+rVV10 without spin, by our plane-wave PAW DFT code. That relaxed the cell's atoms again at its volume, to 0.003 eV/Å, and found its force constants by perturbation theory, at 300 eV and Γ. They were interpolated to 4×4×4 wavevectors. The long-ranged forces of the Born charges are left out in this cell, where the filled and empty levels at that k-point, which may be a defect's, lie within 0.5 eV, and the levels there are smeared by 0.05 eV. A mode's diffusivity sums its couplings to the others by the heat flux, and we gave that sum's delta function a Gaussian's standard deviation of 0.49 meV, which is four spacings of the lower half of the modes. The modes have Bose–Einstein statistics, and the structure is frozen at every temperature. Anharmonicity, the long free paths of sound waves, any electrons' heat and a film's interfaces are left out.", "known_error": "It usually reads low, and it failed its check on changes. For about 35 chalcogenide glasses and films at room temperature, it gave a median of about 0.75 of the measured value, and 0.6 to 1.15 for eight in ten. Most bulk selenides read about 0.7, as did Ge₂Sb₂Te₅, the best-measured film, while one laboratory's films and two Te-rich glasses mostly read high. It followed the changes among bulk Ge–Ga–Se glasses, but among like tellurides it did worse than assuming none. Other temperatures are unchecked, and many such glasses soften or crystallise below 600 K.", "at_300_k_w_per_m_k": 0.14, "along_x_y_and_z_at_300_k_w_per_m_k": [0.151, 0.133, 0.136], "by_temperature_w_per_m_k": {"100 K": 0.127, "150 K": 0.134, "200 K": 0.137, "250 K": 0.139, "300 K": 0.14, "400 K": 0.141, "500 K": 0.142, "600 K": 0.142}}, "run_times": ["r²SCAN+rVV10 relaxation, perturbation theory and Allen–Feldman sums in our DFT code (100 atoms): 679 s on 16 vCPUs (AMD EPYC)."]}